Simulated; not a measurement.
{"formula": "Cs2NaSb", "space_group": "P6_3/mmc", "property": "band gap", "method": {"name": "HSE06, without phonons or spin–orbit coupling, but for the values that name the coupling", "program": "dft", "known_error": "In our tests on 150 semiconductors to which it gave 1 to 4 eV, HSE06 missed the measured gap by 0.3 eV on average, and was up to about 1 eV too narrow in ionic ones."}, "notes": ["The change that spin–orbit coupling makes to the gap is from HSE06 made self-consistent with it.", "In our tests on 16 gaps under 4 eV, HSE06 with the coupling was 0.2 eV narrower than measured on average, and it can be 1 eV narrower in an ionic crystal."], "values": {"band_gap_eV": 1.06, "gap_type": "direct", "valence_top_at": "Γ", "conduction_bottom_at": "Γ", "least_direct_gap_eV": 1.06, "band_gap_with_spin_orbit_eV": 0.88, "least_direct_gap_with_spin_orbit_eV": 0.88}, "structure": {"cell": {"a": 5.76, "c": 12.361}, "sites": [["Cs", "4f", "1/3", "2/3", 0.5858], ["Na", "2b", 0, 0, 0.25], ["Sb", "2c", "1/3", "2/3", 0.25]], "relaxed_in": "r²SCAN+rVV10", "starting_structure": "a calculated one, made by putting other elements into a structure from the Materials Project or the Crystallography Open Database and relaxing it with the learned potential PET-OMat"}, "ground_state": {"method": "r²SCAN+rVV10", "program": "dft", "energy_above_hull_meV_per_atom": 0, "band_gap_eV": 0.84, "band_gap_with_spin_orbit_eV": 0.69, "magnetic_order": "none"}, "run_times": {"this_property": ["HSE06 single point with band energies (8 atoms, 75 k-points, bands at 5 k-points): 29 s on 16 vCPUs (Intel Xeon).", "HSE06 single point (8 atoms, 18 k-points): 9 s on 16 vCPUs (Intel Xeon).", "HSE06+SOC single point (8 atoms, 18 k-points): 50 s on 16 vCPUs (Intel Xeon).", "Together these used 23 vCPU-minutes."]}}